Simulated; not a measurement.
{"step": "Hf(HN(CH3)2)(N(CH3)2)(NH2)(Cp)* → Hf(N(CH3)2)(NH2)(Cp)* + HN(CH3)2*", "abbreviations": {"Cp": "cyclopentadienyl, C5H5"}, "face": "HfN(100)", "about": "Part of a network of reactions for the thermal atomic layer deposition of HfN on itself. The slab was cut from the crystal at rev-vdW-DF2's lattice (a = 4.529 Å), and is 6.9 Å thick, with its lowest 50% of atoms held and Hf and N outermost. In rev-vdW-DF2 it had the lowest surface energy of 6 endings with the film's own formula, of 6 low-index faces that aren't polar, each in its smallest cell. In rev-vdW-DF2's tests of this slab with Cl, CO and an adatom, a finer k-mesh than the energies' moved an energy of adsorption by up to 0.02 eV (1.1%), a wider cell (where the site was the same) by 0.01 eV (0.6%), and more held layers by 0.07 eV (3.0%), where the percentages are of those energies' mean size. Its low work function can bring the program's warning of density in the vacuum, but 7.5 Å more vacuum moved the energies of NH₃, NH₂ and Br by at most 0.001 eV (0.1% of their binding). Vibrations are taken on a rigid slab, so by the reduced mass the stretch of a bond to one of its N, other than H's, can be a quarter or more too low.", "method": "Plane-wave PAW DFT in our DFT code. rev-vdW-DF2 made the structures and vibrations, from starts that learned potentials proposed, and r²SCAN+rVV10, optB88-vdW and RPBE are single points on those structures. optB88-vdW is close kin to rev-vdW-DF2, so their agreement shows little, and RPBE has no dispersion, so it binds large fragments too weakly. A star marks what is adsorbed. Each fragment is alone in its cell on a clean face, where a film that grows is crowded and rough. Energies are electronic, with no zero-point energy unless they say so. The slab is Hf60N60, with its lowest 60 atoms held, in a cell of 1.54 nm² by 27.5 Å, with a dipole correction. Its k-mesh is 2×2 shifted for structures and 3×3 shifted for energies, which are extrapolated from a Gaussian smearing of 0.2 eV. Each energy had a search for lower electronic states. rev-vdW-DF2's also tested for a magnet, and the other methods have spin only where it found one. Wavenumbers are with the slab held still, so by the reduced mass the stretch of a bond to one of its atoms is too low, by up to about half where that atom is much the lighter. Reactants and products are each at their lowest found, and apart, from runs that aren't among those timed here. Atoms count as bonded within 1.22 times the sum of their covalent radii plus 0.1 Å, and hollows of different stacking aren't told apart.", "search": "The learned potential PET-MAD began 18 scans and 40 guesses with the bonds half made, and refined the lowest, which it also tried at 24 other places. Another learned potential climbed from 32 copies of the lowest tops. A second search began from a low pose of Hf(HN(CH3)2)(N(CH3)2)(NH2)(Cp)* that DFT had relaxed, and DFT also tried pulling that apart. DFT tried 3 of the lowest paths, and a lower one may exist. Moves between sites and conformers are taken to be faster than the step. One calculator jumped between all these structures, which is the likely cause of any warning on its trajectory's energy.", "known_errors": ["Against 15 barriers of small molecules on Ru, Rh, Ir and NiAl, derived from measurements (three are those of functionals that match molecular beams, one of them RPBE), the mean absolute error was 0.41 eV (46% of the mean size) in rev-vdW-DF2, 0.50 (55%) in r²SCAN+rVV10, 0.35 (39%) in optB88-vdW and 0.16 (18%) in RPBE. On average rev-vdW-DF2 put the 7 from the gas 0.56 eV (77%) too low, the 5 splittings on the surface 0.29 eV (31%) too low and the 3 recombinations 0.28 eV (22%) too high. In rev-vdW-DF2, 29 differences between them of over 0.2 eV (0.87 on average) were 58% off, and 86% had the right sign. So rev-vdW-DF2 missed our pass mark (0.2 eV and 25%, with differences under 50% off and 85% right in sign). RPBE met it. Trends between faces are barely tested. No measured case had a halogen, a precursor or a large ligand, or was on Mo or a silicide.", "In all 26 whole reactions that were checked against tabulated enthalpies (of metal halides, carbonyls and RuO₄), all four methods put the way from the gaseous precursor to the film too far uphill, by a mean 1.6 to 1.9 eV a molecule (47% to 57% of the mean size). Their spread doesn't show this error, and how it's shared among the steps is unknown.", "A random 162 steps were searched again on PET-MAD alone, about three times as hard and from another seed. In rev-vdW-DF2 its top was over 0.1 eV lower (about 14% of a typical barrier) in 24, and that much higher in 11. Only 10 of the lower ones were converged saddles that lead to the products, and those were at most 0.5 eV lower.", "As a test of the program alone, VASP made r²SCAN+rVV10 single points on the same structures for 1099 steps of smaller fragments without spin. Its barriers differed from our DFT code's by a mean 0.004 eV (0.6% of their mean size), and by at most 0.03."], "outcome": "On the lowest proposed path DFT found no saddle, and its start relaxed straight to the products. The top is no stationary point: DFT relaxed it with its reacting coordinates held where PET-MAD's path was highest, and with springs on any other bond within the adsorbate that was about to part.", "top_above_the_reactants_eV": {"rev-vdW-DF2": 0.45, "r²SCAN+rVV10": 0.73, "optB88-vdW": 0.5, "RPBE": 0.04, "range": "0.69 eV, 160% of their mean size (0.28 eV without RPBE)"}, "reaction_energy_eV": {"rev-vdW-DF2": -0.8, "r²SCAN+rVV10": -0.51, "optB88-vdW": -0.8, "RPBE": -1.18, "range": "0.67 eV, 81% of their mean size (0.29 eV without RPBE)", "signs": "agree"}, "rates": {"about": "By transition-state theory, at kT/h over the highest in free energy of the top and the two sides, with no tunnelling, diffusion or count of equivalent paths. Where two fragments meet, a constant is per site, and is to be multiplied by both coverages. The adsorbate's atoms vibrate harmonically on a rigid slab, with imaginary modes and those under 50 cm⁻¹ raised to that, which understates the entropy of what is loosely bound.", "°C": [200, 300, 400], "forward": {"rev-vdW-DF2_zero_point_change_to_the_top_eV": 0.04, "rev-vdW-DF2_prefactor_over_the_top_at_300_°C_per_s": "1.8e+13", "log10_rate_constant_per_s": {"rev-vdW-DF2": [7.9, 8.9, 9.6], "r²SCAN+rVV10": [5.0, 6.5, 7.5], "optB88-vdW": [7.4, 8.5, 9.2], "RPBE": [12.3, 12.5, 12.7], "range": [7.3, 6.0, 5.2], "range_without_RPBE": [2.9, 2.4, 2.1]}}, "backward": {"rev-vdW-DF2_zero_point_change_to_the_top_eV": -0.1, "rev-vdW-DF2_prefactor_over_the_top_at_300_°C_per_s": "9.4e+11", "log10_rate_constant_per_s": {"rev-vdW-DF2": [-0.3, 1.9, 3.4], "r²SCAN+rVV10": [-0.2, 2.0, 3.5], "optB88-vdW": [-0.7, 1.5, 3.1], "RPBE": [0.0, 2.1, 3.6], "range": [0.7, 0.6, 0.5], "range_without_RPBE": [0.5, 0.5, 0.4]}}}, "in_rev-vdW-DF2": {"apart": {"Hf(HN(CH3)2)(N(CH3)2)(NH2)(Cp)*": "Hf to 4 Hf and 1 N; N to 1 Hf (×2); C to 1 Hf (×2); C to 2 Hf (×3)", "Hf(N(CH3)2)(NH2)(Cp)*": "Hf to 4 Hf and 1 N; N to 1 Hf (×2)", "HN(CH3)2*": "N to 1 Hf"}, "along_the_path": {"top": {"eV_against_the_top_on_the_structures_mesh": 0.0, "parting_Hf1–N6_Å": 3.27, "bonded": "Hf to 4 Hf and 1 N; N to 1 Hf (×2); C to 1 Hf (×2)"}, "after": {"eV_against_the_top_on_the_structures_mesh": -0.53, "parting_Hf1–N6_Å": 4.89, "bonded": "Hf to 4 Hf and 1 N; N to 1 Hf (×2)"}}, "at_the_top": {"bonds_to_the_slab_Å": {"Hf1–N(s)": [2.25], "Hf1–Hf(s)": [3.17, 3.22, 3.3, 3.34], "N16–Hf(s)": [2.3], "C23–Hf(s)": [2.65], "C25–Hf(s)": [2.63], "N31–Hf(s)": [2.25]}, "own_bonds_Å": {"C2–N6": 1.47, "N6–C8": 1.47, "Hf1–N16": 2.27, "C12–N16": 1.47, "N16–C17": 1.47, "Hf1–C21": 2.45, "Hf1–C23": 2.29, "C21–C23": 1.47, "Hf1–C25": 2.31, "C23–C25": 1.53, "Hf1–C27": 2.48, "C25–C27": 1.47, "Hf1–C29": 2.61, "C21–C29": 1.41, "C27–C29": 1.41, "Hf1–N31": 2.21}, "bader_charge_e": -0.7, "bader_charges_e": {"Hf1": 1.96, "C2": 0.33, "N6": -0.97, "C8": 0.33, "C12": 0.31, "N16": -1.22, "C17": 0.3, "C21": -0.2, "C23": -0.42, "C25": -0.42, "C27": -0.18, "C29": -0.1, "N31": -1.32}, "work_function_eV": {"clean": 2.87, "with_it": 2.3}, "d_band_centre_of_the_bonded_atoms_when_clean_eV": 1.44, "largest_move_of_a_slab_atom_Å": 0.14, "wavenumbers_cm-1": "16 50 57 67 79 95 102 105 121 137 154 158 173 176 193 207 234 242 250 253 263 295 311 316 328 400 406 411 453 474 498 530 543 616 626 651 691 708 736 796 811 831 856 893 899 923 955 1001 1016 1028 1043 1056 1061 1065 1095 1108 1112 1142 1148 1154 1203 1223 1297 1363 1388 1390 1393 1407 1408 1416 1418 1421 1436 1438 1449 1450 1461 1466 1482 2755 2770 2803 2820 2867 2868 2877 2938 2960 2975 2998 3003 3008 3025 3100 3114 3128 3324 3395 3424", "structure_Å": "Hf1 0.00 0.00 2.28; C2 0.94 -1.48 6.06; H3 1.78 -2.18 5.94; H4 0.55 -1.60 7.09; H5 1.33 -0.46 5.94; N6 -0.07 -1.76 5.03; H7 -0.86 -1.13 5.16; C8 -0.55 -3.14 5.16; H9 -1.42 -3.31 4.52; H10 0.25 -3.84 4.84; H11 -0.84 -3.41 6.19; C12 3.17 -0.31 2.83; H13 3.16 -0.32 3.94; H14 4.13 -0.79 2.53; H15 3.18 0.73 2.49; N16 2.02 -1.03 2.27; C17 2.05 -2.40 2.79; H18 1.15 -2.96 2.50; H19 2.13 -2.42 3.89; H20 2.94 -2.95 2.40; C21 0.69 1.83 3.77; H22 1.70 1.99 4.12; C23 0.17 2.27 2.46; H24 0.48 3.25 2.05; C25 -1.31 1.89 2.46; H26 -2.06 2.62 2.07; C27 -1.55 1.26 3.76; H28 -2.52 0.88 4.09; C29 -0.37 1.29 4.52; H30 -0.28 0.91 5.54; N31 -1.51 -1.61 2.20; H32 -1.27 -2.39 2.81; H33 -2.49 -1.37 2.39; Hf(s) -1.25 -1.87 -0.02; Hf(s) 1.10 2.11 -0.01; Hf(s) 1.90 -1.06 -0.02; Hf(s) -2.04 1.32 0.00; N(s) -0.07 0.11 0.03"}}, "notes": ["Whatever has over nine atoms other than H is in a wider cell than the rest. Each energy is taken against its own cell's clean slab.", "Another path has a saddle in rev-vdW-DF2, at +0.18 eV from this top."], "run_times": ["a search for a fragment's poses with the learned potential PET-MAD (153 atoms): 1,187 s on 16 vCPUs (AMD EPYC).", "a search for a step's saddles with the learned potential PET-MAD, 2 runs (153 atoms): 2,145 to 3,168 s each on 16 vCPUs (AMD EPYC).", "rev-vdW-DF2 search for a saddle and its ends in our DFT code, with the learned potential PET-MAD choosing the steps, 4 runs (153 atoms): 1,540 to 4,147 s each on 16 vCPUs (AMD EPYC, Intel Xeon).", "rev-vdW-DF2 relaxation of a slab in our DFT code (120 atoms): 125 s on 16 vCPUs (AMD EPYC).", "a run of our DFT code that needed more memory, 2 runs (120 to 153 atoms): 302 to 345 s each on 16 vCPUs (AMD EPYC, Intel Xeon).", "rev-vdW-DF2 single point on a slab in our DFT code, with a search for lower electronic states, 2 runs (120 to 153 atoms): 1,102 to 2,278 s each on 32 vCPUs (Intel Xeon).", "r²SCAN+rVV10 single point on a slab in our DFT code, with a search for lower electronic states, 2 runs (120 to 153 atoms): 624 to 994 s each on 16 vCPUs (AMD EPYC, Intel Xeon).", "optB88-vdW single point on a slab in our DFT code, with a search for lower electronic states, 2 runs (120 to 153 atoms): 323 to 434 s each on 16 vCPUs (Intel Xeon).", "RPBE single point on a slab in our DFT code, with a search for lower electronic states, 2 runs (120 to 153 atoms): 226 to 350 s each on 16 vCPUs (Intel Xeon).", "rev-vdW-DF2 single point on a slab in our DFT code, with a search for lower electronic states (120 atoms): 122 s on 16 vCPUs (AMD EPYC).", "searches for saddles and their ends with a learned potential, and not DFT (153 atoms): 49 s on one shared H100.", "rev-vdW-DF2 force constants of an adsorbate by finite differences in our DFT code, 6 runs (153 atoms): 1,732 to 5,740 s each on 16 vCPUs (AMD EPYC, Intel Xeon)."]}